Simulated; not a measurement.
{"formula": "AgCuRuF6", "space_group": "P4_2nm", "property": "band gap", "method": {"name": "HSE06, without phonons or spin–orbit coupling", "program": "dft", "known_error": "In our tests on 44 magnetic insulators of 3d metals, HSE06 missed the measured gap, mostly an edge of absorption, by 0.7 eV on average, and was usually too wide."}, "notes": ["Whether the gap is direct is judged in the zone of the magnetic cell, which is twice as large as the crystal's primitive cell and folds its bands.", "The remaining notes are on the crystal's structure and ground state.", "r²SCAN can choose the wrong magnetic order, or give one to a crystal that really has none."], "caution": "The crystal's structure or ground state is in some doubt; see the notes after the results.", "structure": {"cell": {"a": 4.929, "c": 10.079}, "sites": [["Ag", "2a", 0, 0, 0], ["Cu", "2a", 0, 0, 0.3296], ["Ru", "2a", 0, 0, 0.6713], ["F", "4c", 0.1754, 0.1754, 0.518], ["F", "4c", 0.2098, 0.2098, 0.8115], ["F", "4c", 0.2239, 0.2239, 0.1788]], "relaxed_in": "r²SCAN", "starting_structure": "a calculated one from the Alexandria database"}, "values": {"band_gap_eV": 0.78, "gap_type": "indirect, but nearly direct", "least_direct_gap_eV": 0.79}, "ground_state": {"method": "r²SCAN", "program": "dft", "energy_above_hull_meV_per_atom": 77, "band_gap_eV": 0.06, "magnetic_order": "antiferromagnetic", "kind_of_order_is_decided_in_this_method": false}, "notes_on_the_results": {"notes": ["The remaining notes are on the crystal's structure and ground state.", "The magnetic order is undecided, since the lowest states are too close to rank with confidence.", "Against the structure on which the magnetic orders were first compared, the lowest one's relaxation shifts atoms by up to 0.06 Å.", "The ground state leaves out spin–orbit coupling, which is strong on Ru, and can change or remove the moments, and with them the order and any gap."]}, "run_times": {"this_property": ["HSE06 single point with band energies, 3 runs (36 atoms, 3×3×3 k-mesh, spin-polarised): from 1.9 min (bands at 5 k-points) to 2.1 min (bands at 6 k-points) on 32 vCPUs (AMD EPYC), summing to 5.9 min.", "PBEsol+U single point, 6 runs (36 atoms, 9 k-points, spin-polarised): 15 to 24 s each on 4 vCPUs (AMD EPYC), summing to 1.9 min.", "PBEsol+U search for the lowest filling of the orbitals (36 atoms, 9 k-points, spin-polarised, light settings): 4.4 min on 4 vCPUs (AMD EPYC).", "Together these used 3.6 vCPU-hours."]}}